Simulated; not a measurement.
{"step": "Si(CH3)2(N(CH3)2)* → N(CH3)2* + Si(CH3)2*", "face": "Mo(110)", "about": "Part of a network of reactions for the thermal atomic layer deposition of Mo on itself. The slab was cut from the crystal at rev-vdW-DF2's lattice (a = 3.149 Å), and is 6.7 Å thick, with its lowest 50% of atoms held. In rev-vdW-DF2's tests of this slab with Cl, CO and an adatom, a finer k-mesh than the energies' moved an energy of adsorption by up to 0.03 eV (1.5%), a wider cell (where the site was the same) by 0.02 eV (0.8%), and more held layers by 0.02 eV (0.9%), where the percentages are of those energies' mean size. ", "method": "Plane-wave PAW DFT in our DFT code. rev-vdW-DF2 made the structures and vibrations, from starts that learned potentials proposed, and r²SCAN+rVV10, optB88-vdW and RPBE are single points on those structures. optB88-vdW is close kin to rev-vdW-DF2, so their agreement shows little, and RPBE has no dispersion, so it binds large fragments too weakly. A star marks what is adsorbed. Each fragment is alone in its cell on a clean face, where a film that grows is crowded and rough. Energies are electronic, with no zero-point energy unless they say so. The slab is Mo64, with its lowest 32 atoms held, in a cell of 1.12 nm² by 25 Å, with a dipole correction. Its k-mesh is 2×2 shifted for structures and 3×3 for energies, which are extrapolated from a Gaussian smearing of 0.2 eV. Each energy had a search for lower electronic states. rev-vdW-DF2's also tested for a magnet, and the other methods have spin only where it found one. Wavenumbers are with the slab held still, so by the reduced mass the stretch of a bond to one of its atoms is too low, by up to about half where that atom is much the lighter. Reactants and products are each at their lowest found, and apart, from runs that aren't among those timed here. Atoms count as bonded within 1.22 times the sum of their covalent radii plus 0.1 Å, and hollows of different stacking aren't told apart.", "search": "The learned potential PET-MAD began 18 scans and 40 guesses with the bonds half made, and refined the lowest, which it also tried at 24 other places. Another learned potential climbed from 32 copies of the lowest tops. DFT tried 4 of the lowest paths, and a lower one may exist. Moves between sites and conformers are taken to be faster than the step. One calculator jumped between all these structures, which is the likely cause of any warning on its trajectory's energy.", "known_errors": ["Against 15 barriers of small molecules on Ru, Rh, Ir and NiAl, derived from measurements (three are those of functionals that match molecular beams, one of them RPBE), the mean absolute error was 0.41 eV (46% of the mean size) in rev-vdW-DF2, 0.50 (55%) in r²SCAN+rVV10, 0.35 (39%) in optB88-vdW and 0.16 (18%) in RPBE. On average rev-vdW-DF2 put the 7 from the gas 0.56 eV (77%) too low, the 5 splittings on the surface 0.29 eV (31%) too low and the 3 recombinations 0.28 eV (22%) too high. In rev-vdW-DF2, 29 differences between them of over 0.2 eV (0.87 on average) were 58% off, and 86% had the right sign. So rev-vdW-DF2 missed our pass mark (0.2 eV and 25%, with differences under 50% off and 85% right in sign). RPBE met it. Trends between faces are barely tested. No measured case had a halogen, a precursor or a large ligand, or was on Mo or a silicide.", "A random 162 steps were searched again on PET-MAD alone, about three times as hard and from another seed. In rev-vdW-DF2 its top was over 0.1 eV lower (about 14% of a typical barrier) in 24, and that much higher in 11. Only 10 of the lower ones were converged saddles that lead to the products, and those were at most 0.5 eV lower.", "As a test of the program alone, VASP made r²SCAN+rVV10 single points on the same structures for 1099 steps of smaller fragments without spin. Its barriers differed from our DFT code's by a mean 0.004 eV (0.6% of their mean size), and by at most 0.03."], "outcome": "The top is a saddle that was converged on DFT's forces, with a negative curvature along its mode. DFT relaxations from its two sides gave the structures before and after it. Those could stop at 0.05 eV/Å, so either may be a shelf and no true minimum.", "top_above_the_reactants_eV": {"rev-vdW-DF2": 0.71, "r²SCAN+rVV10": 0.75, "optB88-vdW": 0.74, "RPBE": 0.7, "range": "0.05 eV, 7% of their mean size (0.04 eV without RPBE)"}, "reaction_energy_eV": {"rev-vdW-DF2": -0.05, "r²SCAN+rVV10": -0.06, "optB88-vdW": 0.0, "RPBE": -0.13, "range": "0.13 eV, of values near zero (0.06 eV without RPBE)", "signs": "too near zero to tell"}, "rates": {"about": "By transition-state theory, at kT/h over the highest in free energy of the top and the two sides, with no tunnelling, diffusion or count of equivalent paths. Where two fragments meet, a constant is per site, and is to be multiplied by both coverages. The adsorbate's atoms vibrate harmonically on a rigid slab, with imaginary modes and those under 50 cm⁻¹ raised to that, which understates the entropy of what is loosely bound.", "°C": [200, 300, 400], "forward": {"rev-vdW-DF2_zero_point_change_to_the_top_eV": -0.08, "rev-vdW-DF2_prefactor_over_the_top_at_300_°C_per_s": "2.4e+13", "log10_rate_constant_per_s": {"rev-vdW-DF2": [6.6, 7.8, 8.7], "r²SCAN+rVV10": [6.1, 7.5, 8.4], "optB88-vdW": [6.3, 7.6, 8.5], "RPBE": [6.7, 7.9, 8.8], "range": [0.6, 0.4, 0.4], "range_without_RPBE": [0.5, 0.3, 0.3]}}, "backward": {"rev-vdW-DF2_zero_point_change_to_the_top_eV": 0.01, "rev-vdW-DF2_prefactor_over_the_top_at_300_°C_per_s": "1.5e+12", "log10_rate_constant_per_s": {"rev-vdW-DF2": [4.0, 5.4, 6.4], "r²SCAN+rVV10": [3.4, 4.9, 6.0], "optB88-vdW": [4.2, 5.6, 6.6], "RPBE": [3.2, 4.8, 5.9], "range": [1.0, 0.8, 0.7], "range_without_RPBE": [0.8, 0.7, 0.6]}}}, "in_rev-vdW-DF2": {"apart": {"Si(CH3)2(N(CH3)2)*": "N to 1 Mo; Si to 3 Mo; C to 1 Mo", "N(CH3)2*": "N to 2 Mo", "Si(CH3)2*": "Si to 4 Mo; C to 1 Mo"}, "along_the_path": {"before": {"eV_against_the_top_on_the_structures_mesh": -0.53, "parting_N5–Si10_Å": 1.87, "bonded": "N to 1 Mo; Si to 3 Mo"}, "top": {"eV_against_the_top_on_the_structures_mesh": 0.0, "parting_N5–Si10_Å": 2.69, "bonded": "N to 1 Mo; Si to 4 Mo; C to 1 Mo"}, "after": {"eV_against_the_top_on_the_structures_mesh": -0.68, "parting_N5–Si10_Å": 3.54, "bonded": "N to 2 Mo; Si to 4 Mo; C to 1 Mo"}}, "at_the_top": {"bonds_to_the_slab_Å": {"N5–Mo(s)": [2.1], "Si10–Mo(s)": [2.48, 2.72, 2.76, 3.19], "C11–Mo(s)": [2.69]}, "own_bonds_Å": {"C1–N5": 1.46, "N5–C6": 1.46, "Si10–C11": 1.93, "Si10–C15": 1.9}, "bader_charge_e": -0.59, "bader_charges_e": {"C1": 0.31, "N5": -1.06, "C6": 0.29, "Si10": 1.22, "C11": -0.73, "C15": -0.68}, "work_function_eV": {"clean": 4.84, "with_it": 3.94}, "d_band_centre_of_the_bonded_atoms_when_clean_eV": -0.21, "largest_move_of_a_slab_atom_Å": 0.2, "wavenumbers_cm-1": "153i 65 79 95 110 140 159 175 190 199 209 221 249 276 307 310 345 499 597 645 695 703 729 825 902 999 1043 1088 1110 1177 1209 1265 1307 1362 1381 1384 1393 1399 1407 1413 1417 1434 2628 2825 2839 2877 2884 2917 2923 2936 2942 2998 3005 3035", "structure_Å": "C1 0.00 0.00 2.96; H2 -0.02 1.01 2.51; H3 -0.37 0.06 4.01; H4 1.06 -0.33 3.01; N5 -0.82 -0.93 2.19; C6 -0.85 -2.21 2.88; H7 -1.10 -2.09 3.96; H8 0.14 -2.72 2.83; H9 -1.61 -2.88 2.43; Si10 -3.26 0.19 2.07; C11 -2.73 1.92 2.72; H12 -1.96 1.78 3.50; H13 -3.63 2.37 3.17; H14 -2.32 2.73 2.05; C15 -3.68 -0.68 3.70; H16 -3.85 -1.75 3.56; H17 -2.90 -0.52 4.47; H18 -4.62 -0.24 4.07; Mo(s) -1.46 -0.78 0.20; Mo(s) -4.21 -0.81 0.00; Mo(s) -5.15 1.74 0.02; Mo(s) -2.36 1.79 0.06"}}, "run_times": ["a search for a fragment's poses with the learned potential PET-MAD (82 atoms): 405 s on 16 vCPUs (AMD EPYC).", "a search for a step's saddles with the learned potential PET-MAD (82 atoms): 499 s on 16 vCPUs (AMD EPYC).", "rev-vdW-DF2 search for a saddle and its ends in our DFT code, with the learned potential PET-MAD choosing the steps, 2 runs (82 atoms): 404 to 1,210 s each on 16 vCPUs (AMD EPYC, Intel Xeon).", "rev-vdW-DF2 relaxation of a slab in our DFT code (64 atoms): 29 s on 16 vCPUs (AMD EPYC).", "rev-vdW-DF2 single point on a slab in our DFT code, with a search for lower electronic states, 3 runs (64 to 82 atoms): 20 to 375 s each on 16 vCPUs (AMD EPYC).", "r²SCAN+rVV10 single point on a slab in our DFT code, with a search for lower electronic states, 2 runs (64 to 82 atoms): 165 to 166 s each on 16 vCPUs (AMD EPYC).", "optB88-vdW single point on a slab in our DFT code, with a search for lower electronic states, 2 runs (64 to 82 atoms): 41 to 82 s each on 16 vCPUs (AMD EPYC, Intel Xeon).", "RPBE single point on a slab in our DFT code, with a search for lower electronic states, 2 runs (64 to 82 atoms): 45 to 60 s each on 16 vCPUs (AMD EPYC).", "searches for saddles and their ends with a learned potential, and not DFT (82 atoms): 15 s on one shared H100.", "rev-vdW-DF2 force constants of an adsorbate by finite differences in our DFT code, 3 runs (82 atoms): 526 to 1,358 s each on 16 vCPUs (AMD EPYC, Intel Xeon)."]}